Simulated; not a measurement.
{"formula": "BaAg2SiTe3S", "space_group": "Cm", "property": "orbital make-up of the electronic states", "method": {"name": "r²SCAN+rVV10, with Löwdin's projections of the states", "program": "our DFT code", "known_error": "In our tests on 61 crystals, our DFT code and VASP agreed within 0.05 eV on a centre and 1 point on a share nine times in ten, but another choice of orbitals often changes a share by 10 to 60% of itself, and typically moves a centre by 0.1 eV, or by 0.3 for an early metal's d and 0.7 for a metal's p."}, "notes": ["Our DFT code projects the states on free atoms' orbitals, made orthogonal by Löwdin's method, and our own script averages over energy, so counts and shares are approximate.", "A shell's centre is the mean energy of the middle 80% of its filled states, over all its element's atoms, and its marks are the means around their 10% and 90% points. Its count includes its share of the bonds, so a formally empty shell has one too.", "The shares of the highest filled and the lowest empty state are means over any states that are degenerate with them. Those within 0.3 eV can differ, since a flatter band nearby can outweigh that state.", "The rest of the states lies in shells that aren't named, such as most elements' outer s, or in no orbital, as between the atoms. Most metals' empty p shells aren't projected on, so their neighbours' counts and shares take in part of that weight.", "The empty d shell of Ba is projected on for the shares, and not for the counts.", "The d shell of Ba is wide enough to take in part of the neighbours' states, so its weight in the filled states can be too high.", "These states are calculated without spin–orbit coupling, which would split Ba 5p and Te 5p.", "The remaining notes are on the crystal's structure and ground state.", "r²SCAN+rVV10 puts Cu's and Ag's filled d levels too high, so such a compound's gap is typically 0.6 to 1.1 eV too narrow, and can close."], "structure": {"cell": {"a": 8.87, "b": 10.448, "c": 6.552, "beta": 129.08}, "sites": [["Ag", "4b", 0, 0.24, 0], ["Ba", "2a", 0.4491, 0, 0.4528], ["Si", "2a", -0.0065, 0, 0.5405], ["Te", "2a", 0.6488, 0, 0.1205], ["Te", "4b", 0.1441, 0.1975, 0.5181], ["S", "2a", 0.0182, 0, 0.8829]], "relaxed_in": "r²SCAN+rVV10", "starting_structure": "a calculated one from the Open Quantum Materials Database"}, "values": {"filled_shells": {"Ag 4d": {"electrons_per_atom": 9.9, "centre_eV": -4.3, "lower_mark_eV": -5.2, "upper_mark_eV": -2.9}, "Ba 5p": {"electrons_per_atom": 6.0, "centre_eV": -13.94, "lower_mark_eV": -14.2, "upper_mark_eV": -13.4}, "Si 3p": {"electrons_per_atom": 2.4, "centre_eV": null, "lower_mark_eV": null, "upper_mark_eV": -2.9}, "Te 5s": {"electrons_per_atom": 1.8, "centre_eV": -11.54, "lower_mark_eV": -12.7, "upper_mark_eV": -7.3}, "Te 5p": {"electrons_per_atom": 4.7, "centre_eV": -2.99, "lower_mark_eV": -5.7, "upper_mark_eV": -1.1}, "S 3p": {"electrons_per_atom": 4.9, "centre_eV": -3.82, "lower_mark_eV": -6.4, "upper_mark_eV": -1.6}}, "shares_within_0.3_eV_of_the_valence_band_top_percent": {"Te 5p": 66, "Ag 4d": 17, "S 3p": 11, "Si 3p": 1, "the rest": 4}, "shares_within_0.3_eV_of_the_conduction_band_bottom_percent": {"Ba 5d": 26, "Te 5p": 25, "S 3p": 4, "Si 3p": 3, "Ag 4d": 3, "Te 5s": 2, "the rest": 38}, "shares_of_the_highest_filled_state_percent": {"Te 5p": 67, "Ag 4d": 18, "S 3p": 12, "the rest": 3}, "shares_of_the_lowest_empty_state_percent": {"Ba 5d": 31, "Te 5p": 25, "S 3p": 5, "Ag 4d": 3, "Si 3p": 1, "the rest": 35}}, "ground_state": {"method": "r²SCAN+rVV10", "program": "our DFT code", "energy_above_hull_meV_per_atom": 59, "magnetic_order": "none"}, "notes_on_the_results": {"notes": ["Part of Si 3p lies far down, among the s bands, which pull its lower mark down to −12.5 eV, and can pull its centre too, which comes out at −6.27 eV, so neither is given as a value.", "Energies are from the valence-band top, and states are counted down to −12 eV, or −17 for Ba 5p, Si 3p, Te 5s, Te 5p and S 3p. A shell may have gaps between its marks, so its centre is a mean and needn't be a level. Weight in a distant band can pull a mark far out, and the centre too.", "The highest energy at which Ba 5p holds most of the states is −13.67 eV, and the next band begins 1.15 eV above that."]}, "run_times": {"this_property": ["Our DFT code, r²SCAN+rVV10 single point with density of states, 2 runs (8 atoms, 150 k-points, 1,100-point k-mesh for the density of states): 52 to 53 s each on 16 vCPUs (AMD EPYC).", "Of these, the runs added for the analysis of the shells (methods run: r²SCAN+rVV10) used 14 vCPU-minutes.", "Of these, the runs added for the analysis of the band edges (methods run: r²SCAN+rVV10) used 14 vCPU-minutes.", "A calculation may also rest on runs that weren't added for it."]}}